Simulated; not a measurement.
{"property": "hyperfine couplings of a paramagnetic defect, as ESR and ENDOR would see them", "host": "hexagonal La₂O₃", "formula": "La2O3", "defect": "Hf on a site of La next to N on a site of O", "symbol": "Hf_La–N_O", "charge": 1, "spin_S": "1/2", "lies_on": "site 1 of O's 2 kinds (6 La at a mean 2.73 Å in the crystal)", "method": "Every coupling is calculated by DFT, and not measured, in the plane-wave PAW program VASP 6.6.1 (a patched build), with the tensors as in Szász, Hornos, Marsman and Gali (Phys. Rev. B 88, 075202). Each is under its method's name: the screened hybrid HSE06; DD-PBE0, an unscreened hybrid with a share of 1/ε∞ = 0.225 of exact exchange (with ε∞ from r²SCAN in our DFT code); the meta-GGA r²SCAN; or the GGA PBEsol. With less exact exchange a trapped carrier tends to spread further. The cell has 120 sites, on r²SCAN's lattice from our DFT code, with the Γ point alone, a cutoff of 400 eV and the PAW files Hf_sv, La_GW, N and O. The starting structure and the spin came from an earlier search over sites, shapes and spins, in r²SCAN and HSE06 in our DFT code. HSE06 relaxed it at that spin, aiming at forces under 0.05 eV/Å. Each method was then made self-consistent at that one structure and spin, from HSE06's orbitals. The contact term includes VASP's perturbative term for the core's polarisation at N and O, which VASP finds with a GGA's potential in every method. It leaves out the frozen core's polarisation at Hf and La. No quadrupole coupling is given for Hf and La, as the field gradient there depends too much on the PAW file or on spin–orbit coupling. The calculation is scalar-relativistic, with no spin–orbit coupling, and so has no g shift and no orbital term. It has no vibrations either. Nuclear spins, moments and abundances are from EasySpin's table, after Stone (IAEA INDC(NDS)-0658 and 0650).", "lab_check": "For nuclei other than transition-metal guests' own, the method passed its check against 73 measured couplings of 45 centres: HSE06's median error in a coupling's size was 7%, with 65 within 30%. DD-PBE0's was 7%, r²SCAN's 10% and PBEsol's 19%. HSE06's median error in 16 measured quadrupole couplings' sizes was 8%, and 58 of 71 centres had the point group of their source's model. Signs weren't checked, and many of the measured values were read from abstracts or from others' tables. Another 8 measured centres have no finished calculation.", "known_error": "In tests in HSE06 on a few centres, the largest coupling of the atom with the most spin changed by up to 7% in a cell twice as large (5 centres, in SiC, AlN, Si₃N₄ and HfO₂), by up to 3% with a higher cutoff and finer grids (9 centres), and by under 1% when relaxed further (10). In the first two of those tests, weaker couplings changed by up to 11% and 6%. All of those were at the Γ point. For five more centres in smaller cells of InGaZnO₄, In₂O₃ and ZnO, three of them at a mean-value point, the higher cutoff and finer grids changed none by over 4%. In narrower gaps the spin reaches further, and the errors are larger: for Se⁺ in Si, in PBEsol, 512 sites on a mesh changed the nearest Si's coupling by about 20%, and a weaker one by over a factor of two. Each PAW file was tested on a few small radicals or free ions, against all-electron X2C in PySCF in the same functional, with the coupling's operator by our own code. Each isotope below has VASP's error in a for the worst test with s-like spin, and for the worst with pure p or d spin, whose a comes from polarisation alone, where there was such a test. Those errors are percentages of the all-electron HSE06 value, and a positive one lies on the side away from zero. With p or d spin, much of r²SCAN's and PBEsol's difference from HSE06 in a is this error in the core's treatment, so b and the atoms' spins compare the functionals more fairly. The field gradients weren't tested in that way. Quadrupole couplings of B, Zn, Ga, Ge and In may be somewhat off. Searching 61 defects again, with three times the random moves, found a lower state at 7 of their 183 stable charges (4%).", "definitions": "Couplings are for H = S·A·I, with the state's whole spin S, and include the sign of the isotope's magnetic moment. The isotropic part a is the contact term. The axial part b is half of the dipolar principal value of largest size, so an axial tensor has a + 2b along its axis and a − b across it. At g = 2, 28.0 MHz splits a line by 1 mT. Vzz is the electric field gradient's principal value of largest size, and η is |Vxx − Vyy|/|Vzz|. In the methods other than HSE06, b and Vzz are from the principal values whose axes lie nearest to HSE06's. An atom's spin is the net spin, in electrons, of all the space that is nearer to it than to any other atom, so a vacancy's is shared among its neighbours. The parts by angular momentum are those within its PAW sphere, which misses much of a diffuse orbital and can take in some of a neighbour's. Places are in Å from the defect's middle. They and the axes are in the Cartesian frame of the primitive cell below. A small v is a vacancy.", "notes": ["In the search this charge was never the lowest, at any Fermi level in the gap, so it would be seen only out of equilibrium, as after light or irradiation.", "A list of an atom's neighbours stops at twelve, so more can lie within its range of lengths."], "structure_in_HSE06": {"in_words": "One Hf lies 0.31 Å from a 7-fold site of La, with 5 O at 2.04 to 2.19 Å and 1 N at 2.32 Å. One N lies 0.47 Å from a 6-fold site of O, with 1 Hf at 2.32 Å, 6 O at 2.63 to 3.35 Å and 5 La at 2.65 to 3.28 Å. Those two atoms are 2.32 Å apart.", "atoms_as_element_x_y_z_spin": ["Hf -0.82 0.35 -0.74 -0.01", "N 0.82 -0.35 0.74 0.85", "O -0.79 -1.60 -1.32 0.00", "O 0.90 1.56 -1.07 0.08", "O -2.46 1.64 -1.14 0.00", "O -0.79 0.50 -2.89 0.00", "O -2.29 -0.40 0.69 0.00", "La -0.79 -1.60 2.43 0.04", "La 1.13 1.77 2.47 0.00", "La 3.13 0.61 -0.55 0.01", "La 1.17 -2.83 -0.61 0.00", "O -0.79 0.62 3.23 0.00", "La 3.24 -1.71 2.48 0.00", "O 3.15 -1.67 -1.18 0.00", "O -0.79 3.09 1.13 0.00", "O 1.20 -2.74 3.07 0.01", "O 3.11 0.57 3.09 0.00", "La -0.79 -1.71 -3.75 0.00", "La -2.71 -2.82 -0.58 0.00", "La -2.69 1.71 -3.65 0.00", "La 1.13 1.67 -3.63 0.00", "La -4.61 0.64 -0.55 0.00"]}, "spin_on_all_atoms_by_element": {"HSE06": {"Hf": -0.01, "La": 0.05, "N": 0.85, "O": 0.11}, "DD-PBE0": {"Hf": -0.01, "La": 0.05, "N": 0.85, "O": 0.11}, "r²SCAN": {"Hf": -0.01, "La": 0.05, "N": 0.83, "O": 0.13}, "PBEsol": {"Hf": -0.01, "La": 0.06, "N": 0.77, "O": 0.18}}, "isotopes": {"¹⁴N": {"I": "1", "γ/2π_MHz/T": 3.078, "Q_barn": 0.02044, "natural_abundance_percent": 99.632, "tests_on_radicals": {"with s-like spin": {"all_electron_a_in_HSE06_MHz": 127, "VASP's_error_percent": {"HSE06": 2, "r²SCAN": 13, "PBEsol": 5}}, "with pure p spin": {"all_electron_a_in_HSE06_MHz": 26.2, "VASP's_error_percent": {"HSE06": 6, "r²SCAN": 67, "PBEsol": 22}}, "VASP's_error_in_b_in_HSE06_percent": 3}}, "¹⁷⁷Hf": {"I": "7/2", "γ/2π_MHz/T": 1.728, "Q_barn": 3.37, "natural_abundance_percent": 18.6, "tests_on_radicals": {"with pure d spin": "none", "with s-like spin": {"all_electron_a_in_HSE06_MHz": 511, "VASP's_error_percent": {"HSE06": 10, "r²SCAN": 10, "PBEsol": 12}}, "VASP's_error_in_b_in_HSE06_percent": -7}}, "¹³⁹La": {"I": "7/2", "γ/2π_MHz/T": 6.061, "Q_barn": 0.2, "natural_abundance_percent": 99.91, "tests_on_radicals": {"with pure d spin": "none", "with s-like spin": {"all_electron_a_in_HSE06_MHz": 2920, "VASP's_error_percent": {"HSE06": -8, "r²SCAN": -11, "PBEsol": -17}}, "VASP's_error_in_b_in_HSE06_percent": -2}}, "¹⁷O": {"I": "5/2", "γ/2π_MHz/T": -5.774, "Q_barn": -0.0256, "natural_abundance_percent": 0.038, "tests_on_radicals": {"with s-like spin": {"all_electron_a_in_HSE06_MHz": -275, "VASP's_error_percent": {"HSE06": 3, "r²SCAN": 15, "PBEsol": 6}}, "with pure p spin": {"all_electron_a_in_HSE06_MHz": -58.8, "VASP's_error_percent": {"HSE06": 5, "r²SCAN": 69, "PBEsol": 19}}, "VASP's_error_in_b_in_HSE06_percent": 2}}}, "about_the_shells": "No symmetry was imposed on the runs. The approximate point group has those of the crystal's operations that keep the nearby atoms within 0.07 Å (0.2 Å in a flexible network, if its bonds match), and the main spins and their couplings within 15%, in HSE06 or on a mesh if one was run. Spins and tensors are averaged over it, since the supercell and its k-point often have less symmetry than the defect. Where they split like nuclei by more than that, the group found is too low. A shell is the nuclei of one element that lie about as far from the defect's middle and whose principal values match within about 5% of the largest, by symmetry or by chance. Its values are their mean, and its place, neighbours and axis are those of one of them. Only the defect's own atoms, those with the most spin and the most strongly coupled are given, and none that lies nearly as close to the defect's image in the next cell. The values are for one frozen structure, whose spin can be gathered on fewer atoms than ESR finds. A real centre that hops or tunnels between like distortions shows their average, and one on another of the host's sites may differ.", "approximate_point_group": "C1", "shells": [{"nucleus": "¹⁴N", "count": 1, "role": "the defect's own and the one with the most spin in HSE06", "place_Å": "0.82 -0.35 0.74", "neighbours": "1 Hf at 2.32 Å, 1 O at 2.63 Å and 5 La at 2.65 to 3.28 Å", "spin_on_each_atom": {"HSE06": 0.852, "DD-PBE0": 0.848, "r²SCAN": 0.835, "PBEsol": 0.773}, "spin_in_its_sphere_in_HSE06": {"s": 0.017, "p": 0.519}, "isotropic_a_MHz": {"HSE06": 17.0, "DD-PBE0": 16.4, "r²SCAN": 40.9, "PBEsol": 16.0}, "core's_part_of_a_in_HSE06_MHz": -37.3, "axial_b_MHz": {"HSE06": 35.7, "DD-PBE0": 35.6, "r²SCAN": 35.9, "PBEsol": 31.9}, "principal_values_in_HSE06_MHz": [88.3, -19.1, -18.3], "axis_of_b_in_HSE06": "0.43 0.67 -0.60", "quadrupole_coupling_eQVzz/h_MHz": {"HSE06": 5.67, "DD-PBE0": 5.66, "r²SCAN": 5.52, "PBEsol": 5.1}, "η_in_HSE06": 0.17}, {"nucleus": "¹⁷⁷Hf", "count": 1, "role": "the defect's own", "place_Å": "-0.82 0.35 -0.74", "from_the_nearest_atom_with_the_most_spin_Å": 2.32, "neighbours": "5 O at 2.04 to 2.19 Å and 1 N at 2.32 Å", "spin_on_each_atom": {"HSE06": -0.012, "DD-PBE0": -0.012, "r²SCAN": -0.013, "PBEsol": -0.011}, "spin_in_its_sphere_in_HSE06": {"s": -0.001, "d": -0.011}, "isotropic_a_MHz": {"HSE06": -18.2, "DD-PBE0": -17.9, "r²SCAN": -19.8, "PBEsol": -16.7}, "axial_b_MHz": {"HSE06": 0.38, "DD-PBE0": 0.39, "r²SCAN": 0.32, "PBEsol": 0.6}, "principal_values_in_HSE06_MHz": [-18.9, -18.3, -17.4]}, {"nucleus": "¹³⁹La", "count": 1, "place_Å": "-0.79 -1.60 2.43", "from_the_nearest_atom_with_the_most_spin_Å": 2.65, "neighbours": "6 O at 2.36 to 2.77 Å and 1 N at 2.65 Å", "spin_on_each_atom": {"HSE06": 0.039, "DD-PBE0": 0.039, "r²SCAN": 0.039, "PBEsol": 0.041}, "spin_in_its_sphere_in_HSE06": {"s": 0.004, "p": 0.016, "d": 0.009, "f": 0.005}, "isotropic_a_MHz": {"HSE06": 142, "DD-PBE0": 140, "r²SCAN": 160, "PBEsol": 110}, "axial_b_MHz": {"HSE06": 40.1, "DD-PBE0": 40.4, "r²SCAN": 41.7, "PBEsol": 42.6}, "principal_values_in_HSE06_MHz": [223, 103, 102], "axis_of_b_in_HSE06": "0.67 0.41 -0.62"}, {"nucleus": "¹⁷O", "count": 1, "place_Å": "0.90 1.56 -1.07", "from_the_nearest_atom_with_the_most_spin_Å": 2.63, "neighbours": "1 Hf at 2.12 Å and 3 La at 2.47 to 2.58 Å", "spin_on_each_atom": {"HSE06": 0.075, "DD-PBE0": 0.077, "r²SCAN": 0.083, "PBEsol": 0.11}, "spin_in_its_sphere_in_HSE06": {"s": 0.003, "p": 0.065}, "isotropic_a_MHz": {"HSE06": -22.1, "DD-PBE0": -21.6, "r²SCAN": -25.7, "PBEsol": -18.2}, "core's_part_of_a_in_HSE06_MHz": 10.7, "axial_b_MHz": {"HSE06": -12.7, "DD-PBE0": -13.0, "r²SCAN": -13.7, "PBEsol": -16.9}, "principal_values_in_HSE06_MHz": [-47.5, -9.4, -9.27], "axis_of_b_in_HSE06": "0.03 -0.68 0.74", "quadrupole_coupling_eQVzz/h_MHz": {"HSE06": -1.14, "DD-PBE0": -1.15, "r²SCAN": -1.16, "PBEsol": -1.56}, "η_in_HSE06": 0.35}, {"nucleus": "¹³⁹La", "count": 1, "place_Å": "3.13 0.61 -0.55", "from_the_nearest_atom_with_the_most_spin_Å": 2.82, "neighbours": "6 O at 2.35 to 2.75 Å and 1 N at 2.82 Å", "spin_on_each_atom": {"HSE06": 0.013, "DD-PBE0": 0.013, "r²SCAN": 0.013, "PBEsol": 0.013}, "spin_in_its_sphere_in_HSE06": {"s": 0.001, "p": 0.005, "d": 0.001, "f": 0.003}, "isotropic_a_MHz": {"HSE06": 16.2, "DD-PBE0": 15.2, "r²SCAN": 22.6, "PBEsol": 1.38}, "axial_b_MHz": {"HSE06": 13.9, "DD-PBE0": 13.9, "r²SCAN": 14.7, "PBEsol": 13.4}, "principal_values_in_HSE06_MHz": [44.0, 2.66, 2.08], "axis_of_b_in_HSE06": "0.76 0.39 -0.53"}, {"nucleus": "¹³⁹La", "count": 1, "place_Å": "1.13 1.77 2.47", "from_the_nearest_atom_with_the_most_spin_Å": 2.75, "neighbours": "6 O at 2.36 to 2.71 Å and 1 N at 2.75 Å", "spin_on_each_atom": {"HSE06": -0.002, "DD-PBE0": -0.002, "r²SCAN": -0.003, "PBEsol": -0.002}, "spin_in_its_sphere_in_HSE06": {"d": -0.002}, "isotropic_a_MHz": {"HSE06": -12.1, "DD-PBE0": -11.8, "r²SCAN": -12.9, "PBEsol": -10.4}, "axial_b_MHz": {"HSE06": 1.72, "DD-PBE0": 1.74, "r²SCAN": 1.96, "PBEsol": 1.94}, "principal_values_in_HSE06_MHz": [-15.0, -12.7, -8.7], "axis_of_b_in_HSE06": "-0.17 -0.05 0.99"}, {"nucleus": "¹³⁹La", "count": 1, "place_Å": "1.13 1.67 -3.63", "from_the_nearest_atom_with_the_most_spin_Å": 4.83, "neighbours": "7 O at 2.35 to 2.85 Å", "spin_on_each_atom": {"HSE06": 0.002, "DD-PBE0": 0.002, "r²SCAN": 0.002, "PBEsol": 0.003}, "spin_in_its_sphere_in_HSE06": {"p": 0.001}, "isotropic_a_MHz": {"HSE06": 9.53, "DD-PBE0": 9.86, "r²SCAN": 12.0, "PBEsol": 12.1}, "axial_b_MHz": {"HSE06": 1.54, "DD-PBE0": 1.6, "r²SCAN": 1.81, "PBEsol": 2.8}, "principal_values_in_HSE06_MHz": [12.6, 8.09, 7.87], "axis_of_b_in_HSE06": "0.00 0.00 1.00"}, {"nucleus": "¹⁷O", "count": 1, "place_Å": "-2.76 -2.73 3.05", "from_the_nearest_atom_with_the_most_spin_Å": 4.88, "neighbours": "4 La at 2.36 to 2.48 Å", "spin_on_each_atom": {"HSE06": 0.012, "DD-PBE0": 0.012, "r²SCAN": 0.015, "PBEsol": 0.02}, "spin_in_its_sphere_in_HSE06": {"s": 0.001, "p": 0.01}, "isotropic_a_MHz": {"HSE06": -4.73, "DD-PBE0": -4.68, "r²SCAN": -5.53, "PBEsol": -4.25}, "core's_part_of_a_in_HSE06_MHz": 1.64, "axial_b_MHz": {"HSE06": -2.03, "DD-PBE0": -2.05, "r²SCAN": -2.44, "PBEsol": -3.13}, "principal_values_in_HSE06_MHz": [-8.78, -2.72, -2.69], "axis_of_b_in_HSE06": "0.85 0.52 -0.04", "quadrupole_coupling_eQVzz/h_MHz": {"HSE06": -0.69, "DD-PBE0": -0.69, "r²SCAN": -0.64, "PBEsol": -0.66}, "η_in_HSE06": 0.54}], "agreement_between_methods": {"about": "Each is against HSE06. The overlap is 1 − Σ|s − s′|/Σ(|s| + |s′|) over all atoms, and is 1 where their spins are the same. The counts and the mean are over the shells above that have a principal value of 5 MHz or more in HSE06, and the mean is of the changes' sizes, in the principal value whose axis lies nearest to that of HSE06's largest. DD-PBE0 has nearly HSE06's share of exact exchange in this host, so their agreement is little test.", "DD-PBE0": {"overlap_of_the_atoms'_spins": 1.0, "shells_with_the_same_sign_of_a": "8 of 8", "same_strongest_shell": true, "mean_change_in_the_largest_principal_value_percent": 1}, "r²SCAN": {"overlap_of_the_atoms'_spins": 0.98, "shells_with_the_same_sign_of_a": "8 of 8", "same_strongest_shell": true, "mean_change_in_the_largest_principal_value_percent": 16}, "PBEsol": {"overlap_of_the_atoms'_spins": 0.92, "shells_with_the_same_sign_of_a": "8 of 8", "same_strongest_shell": true, "mean_change_in_the_largest_principal_value_percent": 19}}, "host_crystal": {"space_group": "P-3m1", "primitive_cell_Å": ["3.9352 0.0000 0.0000", "-1.9676 3.4080 0.0000", "0.0000 0.0000 6.1270"], "supercell_matrix": [[2, 4, 0], [2, -2, 0], [-1, -2, -2]], "nearest_image_Å": 13.6}, "run_times": ["a rough start in PBEsol or PBEsol+U, an HSE06 relaxation, and the couplings in HSE06 and then in the three other methods, in VASP (120 atoms): 14,030 s on 16 vCPUs (AMD EPYC)."]}